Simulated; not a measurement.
{"formula": "SnP4O12", "space_group": "C2/c", "property": "refractive index and optical absorption", "method": {"name": "r²SCAN by independent particles, moved to HSE06's gap, without excitons, local fields, phonons or spin–orbit coupling", "program": "dft", "known_error": "In our tests on 54 crystals with direct gaps over 1.2 eV, it missed the refractive index measured below the gap by 3% on average, while Abbe numbers were about a quarter too high, and absorption near the edge was often only half the measured."}, "notes": ["The remaining notes are on the crystal's structure and ground state.", "The gap in r²SCAN is typically 20 to 30% too narrow, by our tests."], "caution": "The crystal's structure or ground state is in some doubt; see the notes after the results.", "structure": {"cell": {"a": 11.853, "b": 8.343, "c": 9.938, "beta": 117.43}, "sites": [["Sn", "4c", 0.25, 0.25, 0], ["P", "8f", -0.0124, 0.2381, 0.0244], ["P", "8f", 0.1817, 0.0018, 0.6967], ["O", "8f", 0.0378, 0.3805, 0.4118], ["O", "8f", 0.0575, 0.0992, 0.153], ["O", "8f", 0.0615, 0.2391, 0.9322], ["O", "8f", 0.1433, 0.1461, 0.5819], ["O", "8f", 0.2272, 0.0618, 0.8549], ["O", "8f", 0.2219, 0.4027, 0.826]], "relaxed_in": "r²SCAN", "starting_structure": "a calculated one from the Materials Project"}, "values": {"refractive_index_at_long_wavelengths": 1.61, "electronic_permittivity": 2.59, "refractive_index_at_589_nm": 1.62, "refractive_index_at_589_nm_by_polarisation": {"at 53° from a": 1.61, "along b": 1.63, "at 26° from c": 1.63}, "birefringence_at_long_wavelengths": 0.022, "birefringence_at_589_nm": 0.023, "abbe_number": 71, "onset_of_direct_absorption_at_1_per_μm_eV": 5.87, "onset_above_band_gap_eV": 0.87, "onset_of_direct_absorption_at_10_per_μm_eV": 7.34, "direct_absorption_at_589_nm_per_μm": 0, "efficiency_of_an_ideal_solar_cell_0.5_μm_thick_by_direct_absorption_percent": 0.0}, "ground_state": {"method": "r²SCAN", "program": "dft", "energy_above_hull_meV_per_atom": 38, "magnetic_order": "none"}, "notes_on_the_results": {"notes": ["Every transition is moved up by 1.15 eV, which makes the least direct gap 5.06 eV, as in HSE06. The band gap in HSE06 is 4.99 eV, and without phonons nothing is absorbed between the two.", "The transition across r²SCAN's least direct gap, at Γ, is weak: its Kane energy 2|p|²/m is 0.12 eV, as a mean over polarisations. The first transition at that point whose mean Kane energy is 1 eV or more lies 2.52 eV higher.", "Direct absorption that is under 1 per μm, but can still matter in a thick piece, begins at the least direct gap of 5.06 eV.", "Some polarisation reaches 1 per μm at 5.75 eV, and at 6.53 eV all of them do, a spread of 0.78 eV. The first polarisation lies at 24° from c and the last at 52° from c, 77° apart.", "Up to 12 eV, the mean ε₂, smoothed by 0.1 eV, has peaks of 0.88 at 7.9 eV and 3.4 at 10.8 eV.", "The onsets share the error of HSE06's gap. In our tests on crystals other than halides to which it gave 4 to 6 eV, HSE06 missed 14 measured band gaps by 0.4 eV on average, nearly always too narrow, and 28 edges of absorption by as much, either way.", "The remaining notes are on the crystal's structure and ground state.", "Another structure of this formula, one from the Materials Project in space group Pbcn, lies 19 meV per atom below the crystal."]}, "run_times": {"this_property": ["HSE06 single point with band energies (34 atoms, 16 k-points, bands at 4 k-points): 23 s on 16 vCPUs (AMD EPYC).", "r²SCAN single point with independent-particle optics (34 atoms, 45 k-points, 202 bands, k·p interpolation between the k-points): 26 s on 16 vCPUs (AMD EPYC).", "r²SCAN single point with independent-particle optics (34 atoms, 45 k-points, 1 k-point for the optics, 57 empty bands): 12 s on 16 vCPUs (AMD EPYC).", "Together these used 16 vCPU-minutes."]}}